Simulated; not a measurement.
{"formula": "La2AuN", "space_group": "Cmcm", "property": "relaxed structure and formation energy", "method": {"name": "r²SCAN", "program": "dft", "known_error": "On compounds other than oxides and halides in our tests, it missed measured formation enthalpies by 0.06 eV per atom and volumes by 1.6% on average. Its competing phases and elements may have used any of our builds. Put on one zero, their energies agreed within 0.13 meV per atom in nine of ten, but about one magnetic run in fifty ended in another state."}, "notes": ["A learned potential took the relaxation's first steps, and DFT finished it. No distortion of lower symmetry was looked for, except any that an order of spins or orbitals brings, so the crystal may be unstable against one.", "The values with spin–orbit coupling rest on a further run, with no atom moved. All the others leave it out.", "The hull is built from a list of measured and predicted phases of these elements, in the same method. Most of those were relaxed by a learned potential and then loosely by DFT, which in a few left the potential's cell as it was.", "In our tests the cohesive energies of 22 transition metals missed by 0.4 eV per atom on average, and a compound carries its elements' errors in proportion.", "The states at the Fermi level are averaged over about 0.1 eV.", "A label such as La1 counts that element's sites, in the structure's order.", "The formation energy is relative to double hcp La, fcc Au and N₂ molecules.", "Our list of phases has no other structure of this formula, so none was compared."], "values": {"formation_energy_eV_per_atom": -1.143, "energy_above_hull_meV_per_atom": 73, "cohesive_energy_eV_per_atom": 5.16, "band_gap_eV": 0.0, "states_at_fermi_level_per_eV_per_atom": 0.66, "unenhanced_sommerfeld_coefficient_mJ_per_K2_per_mol_of_atoms": 1.55, "density_g_per_cm3": 9.05, "volume_Å3_per_atom": 22.41, "magnetic_order": "none", "formation_energy_with_spin_orbit_eV_per_atom": -1.147, "band_gap_with_spin_orbit_eV": 0.0, "states_at_fermi_level_with_spin_orbit_per_eV_per_atom": 0.66, "dimensions_of_bonding": 3, "is_polar": false, "nearest_neighbours_Å": {"La–N": 2.57, "Au–Au": 3.04}, "neighbours": {"La1": "2 N at 2.57 Å (92° apart), 6 Au (2 at 3.17 and 4 at 3.37 Å) and 7 La (1 at 3.62, 2 at 3.69 and 4 at 3.80 Å)", "La2": "4 N (2 at 2.60 and 2 at 2.63 Å), 1 Au at 3.08 Å and 11 La at 3.57 to 3.80 Å", "Au": "2 Au at 3.04 Å and 7 La (1 at 3.08, 2 at 3.17 and 4 at 3.37 Å)", "N": "6 La (2 at 2.57, 2 at 2.60 and 2 at 2.63 Å) [NLa₆ octahedron, angles 86 to 94°]"}, "lowest_mixture_of_other_formulas": [{"formula": "LaAu", "space_group": "Cmcm", "share_of_atoms": 0.5, "formation_energy_eV_per_atom": -0.9, "structure_is_from": "the Materials Project"}, {"formula": "LaN", "space_group": "I4mm", "share_of_atoms": 0.5, "formation_energy_eV_per_atom": -1.531, "structure_is_from": "our own calculations"}], "energy_above_that_mixture_meV_per_atom": 73}, "structure": {"cell": {"a": 3.686, "b": 18.557, "c": 5.243}, "sites": [["La", "4c", 0, 0.0973, 0.25], ["La", "4c", 0, 0.2926, 0.25], ["Au", "4c", 0, 0.4586, 0.25], ["N", "4c", 0, 0.694, 0.25]], "relaxed_in": "r²SCAN", "before_relaxation": {"source": "a calculated one from the Alexandria database", "space_group": "Cmcm", "cell": {"a": 3.659, "b": 18.729, "c": 5.27}, "sites": [["La", "4c", 0, 0.0988, 0.25], ["La", "4c", 0, 0.2916, 0.25], ["Au", "4c", 0, 0.4577, 0.25], ["N", "4c", 0, 0.6937, 0.25]]}}, "notes_on_the_results": {"notes": ["Through its 2 N, La1 shares an edge with 1 La, and corners with 8 La (La–N–La 92 to 179°). Through its 4 N, La2 shares edges with 5 La, and corners with 10 La (La–N–La 90 to 179°). That count leaves out Au.", "The LaN in the mixture lies 12 meV per atom below a measured form, which is in space group Fm-3m (COD 1537959).", "No lower state came from starting with parallel or opposed spins."]}, "run_times": {"relaxation_and_ground_state": ["The learned potential PET-MAD, first guess at the structure, which DFT may not use (8 atoms): 13 s on 4 vCPUs (Intel Xeon).", "r²SCAN single point, 10 runs (8 atoms): from 18 s (240 k-points, light settings) to 84 s (240 k-points, spin-polarised, light settings) on 4 vCPUs (Intel Xeon), summing to 7.1 min.", "r²SCAN single point, 3 runs (16 atoms, spin-polarised, light settings): from 32 s (120 k-points) to 61 s (144 k-points) on 16 vCPUs (Intel Xeon), summing to 2.2 min.", "r²SCAN relaxation (8 atoms, 200 k-points, 6 steps): 19 s on 16 vCPUs (Intel Xeon).", "r²SCAN single point with band energies (8 atoms, 288 k-points, bands at 220 k-points): 6 s on 16 vCPUs (AMD EPYC).", "r²SCAN single point with density of states (8 atoms, 120 k-points, 960-point k-mesh for the density of states): 14 s on 16 vCPUs (Intel Xeon).", "r²SCAN+SOC single point with density of states (8 atoms, 120 k-points, 960-point k-mesh for the density of states): 43 s on 16 vCPUs (Intel Xeon).", "Together these used 87 vCPU-minutes."]}}